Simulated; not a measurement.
{"formula": "Li2EuGeSe4", "space_group": "I-42m", "property": "electric field gradients and quadrupole couplings", "method": {"name": "r²SCAN", "program": "dft", "known_error": "In our tests on 74 crystals, none a known magnet or with a U, 83 quadrupole couplings lay typically 10% from the measured ones, but small ones can be far off, and in four salts with nearly degenerate d orbitals Fe's Mössbauer splittings were mostly 1.6 to 3 times too large."}, "notes": ["The gradients are for atoms at rest. Vzz is the tensor's principal value of largest size. A coupling is the size of eQVzz/h, for the isotope's tabulated quadrupole moment Q (Stone, IAEA, INDC(NDS)-0833, 2021).", "Spin–orbit coupling is left out, which can move the gradients at and beside Eu. In our tests it moved some heavy elements' by next to nothing, and Bi's in Bi₂Se₃ by over half.", "We haven't compared a gradient at Eu with measurement, so the known error doesn't cover it.", "The gradients are those of the magnetic state, whose order, uneven filling of the orbitals or slight distortion can give a site a gradient or an asymmetry that the structure's symmetry forbids. Where it makes a site's atoms differ, the largest is given. An NQR line leaves out the hyperfine field of that order, which would split it.", "The remaining notes are on the crystal's structure and ground state.", "r²SCAN can make the volume of a compound of divalent Eu 5% too small.", "r²SCAN puts europium's filled 4f states too high, so the real gap may be much wider than r²SCAN's.", "r²SCAN can choose the wrong magnetic order, or give one to a crystal that really has none."], "structure": {"cell": {"a": 6.899, "c": 7.979}, "sites": [["Li", "4d", 0, 0.5, 0.25], ["Eu", "2a", 0, 0, 0], ["Ge", "2b", 0, 0, 0.5], ["Se", "8i", 0.199, 0.199, 0.3319]], "relaxed_in": "r²SCAN", "starting_structure": "a calculated one, made by putting other elements into a structure from the Materials Project or the Crystallography Open Database and relaxing it with the learned potential PET-OMat"}, "values": {"sites": {"Li": {"Vzz_1e21_V_per_m2": 0.178, "asymmetry": 0.0, "Vzz_axis": "along c", "isotope": "7Li", "quadrupole_coupling_size_MHz": 0.172, "highest_NQR_line_MHz": 0.086}, "Eu": {"Vzz_1e21_V_per_m2": -1.93, "asymmetry": 0.0, "isotope": "151Eu", "quadrupole_coupling_size_MHz": 42.2, "highest_NQR_line_MHz": 12.7}, "Ge": {"Vzz_1e21_V_per_m2": 0.74, "asymmetry": 0.0, "isotope": "73Ge", "quadrupole_coupling_size_MHz": 3.49, "highest_NQR_line_MHz": 0.582}, "Se": {"Vzz_1e21_V_per_m2": 32.4, "asymmetry": 0.16}}}, "ground_state": {"method": "r²SCAN", "program": "dft", "energy_above_hull_meV_per_atom": 0, "magnetic_order": "antiferromagnetic"}, "run_times": {"this_property": ["r²SCAN single point with electric field gradients (16 atoms, 96 k-points, spin-polarised): 82 s on 4 vCPUs (Intel Xeon)."]}}